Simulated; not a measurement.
{"formula": "KSeO2F", "space_group": "P2_1/m", "property": "Seebeck coefficient against doping and temperature", "of": {"carriers": "holes"}, "method": {"name": "Boltzmann equation at a constant relaxation time, on HSE06's bands with spin–orbit coupling, as our own script fitted them to its levels and r²SCAN's", "program": "The DFT code and BoltzTraP2 26.3.1", "known_error": "In our only tests with gaps over 1 eV in r²SCAN, on three oxides and TiCoSb, whose gaps reach 2.2 eV, it fell short of all 14 measured coefficients, typically by a third."}, "notes": ["BoltzTraP2 interpolated the bands from 456 k-points that symmetry leaves distinct, and misses further points near the edges by about 1 meV.", "Each mass is that of one parabolic band with as many holes and the same conductivity or Seebeck coefficient.", "The values without an axis are for grains of all orientations side by side. In so low a symmetry the axes are the conductivity's principal ones, which are found anew at each doping and temperature.", "While one sign of carrier conducts, the coefficient depends on how the relaxation time changes with energy, and not on its length. The second set of values has scattering in proportion to the density of states, which in doped crystals missed measurements by more, nearly always falling short, and sometimes had the wrong sign.", "Doping only moves the Fermi level in the static crystal's bands, which is crude at 10²¹ per cm³. Phonon drag and polarons are left out, and whether the crystal can be so doped or so heated isn't calculated.", "The remaining notes are on the crystal's structure and ground state.", "The gap in r²SCAN is typically 20 to 30% too narrow, by our tests."], "caution": "Some of these results are doubtful; see the notes after them.", "structure": {"cell": {"a": 4.532, "b": 5.991, "c": 7.171, "beta": 109.75}, "sites": [["K", "2e", 0.1537, 0.25, 0.3237], ["Se", "2e", 0.4394, 0.25, 0.8477], ["O", "4f", 0.3622, 0.03, 0.7028], ["F", "2e", 0.0664, 0.25, 0.9117]], "relaxed_in": "r²SCAN", "starting_structure": "a calculated one from the Materials Project"}, "values": {"net_doping_per_cm3": [1e+18, 1e+19, 1e+20, 1e+21], "seebeck_coefficient_microvolt_per_K": {"300 K": [696, 498, 301, 122], "600 K": [773, 574, 376, 184], "900 K": [810, 612, 414, 217]}, "seebeck_coefficient_with_scattering_by_density_of_states_microvolt_per_K": {"300 K": [653, 454, 259, 87], "600 K": [736, 538, 340, 153], "900 K": [782, 583, 386, 193]}, "seebeck_coefficient_by_axis_microvolt_per_K": {"best conducting": {"300 K": [696, 497, 301, 123], "600 K": [771, 573, 375, 181], "900 K": [804, 606, 407, 209]}, "second": {"300 K": [680, 482, 285, 103], "600 K": [753, 554, 357, 165], "900 K": [798, 599, 401, 248]}, "third": {"300 K": [726, 528, 330, 147], "600 K": [804, 606, 408, 213], "900 K": [842, 644, 446, 208]}}, "conductivity_over_relaxation_time_1e18_per_ohm_m_s": {"300 K": [0.0085, 0.085, 0.85, 7.8], "600 K": [0.0074, 0.074, 0.73, 6.9], "900 K": [0.0064, 0.064, 0.64, 6.1]}, "conductivity_over_relaxation_time_by_axis_1e18_per_ohm_m_s": {"best conducting": {"300 K": [0.016, 0.16, 1.6, 15], "600 K": [0.014, 0.14, 1.4, 13], "900 K": [0.012, 0.12, 1.2, 11]}, "second": {"300 K": [0.0064, 0.064, 0.63, 5.2], "600 K": [0.0048, 0.048, 0.47, 4.1], "900 K": [0.0038, 0.038, 0.38, 3.8]}, "third": {"300 K": [0.0033, 0.033, 0.34, 3.7], "600 K": [0.0037, 0.037, 0.37, 3.8], "900 K": [0.0037, 0.037, 0.37, 3.5]}}, "fermi_level_below_the_valence_band_top_eV": {"300 K": [-0.15, -0.09, -0.03, 0.06], "600 K": [-0.35, -0.23, -0.11, 0.03], "900 K": [-0.57, -0.39, -0.21, -0.02]}, "conductivity_mass_in_electron_masses": {"300 K": [3.3, 3.3, 3.3, 3.6], "600 K": [3.8, 3.8, 3.8, 4.1], "900 K": [4.4, 4.4, 4.4, 4.6]}, "seebeck_mass_in_electron_masses": {"300 K": [4.8, 4.8, 4.8, 4.6], "600 K": [4.3, 4.3, 4.3, 4.2], "900 K": [3.9, 3.9, 3.9, 3.7]}, "highest_power_factor_over_relaxation_time_1e10_W_per_m_K2_s": {"300 K": 12, "600 K": 23, "900 K": 29}, "doping_at_that_power_factor_per_cm3": {"300 K": 6e+20, "600 K": 1e+21, "900 K": 1e+21}, "seebeck_coefficient_at_that_power_factor_microvolt_per_K": {"300 K": 154, "600 K": 184, "900 K": 217}, "gap_of_these_bands_eV": 4.88}, "ground_state": {"method": "r²SCAN", "program": "dft", "energy_above_hull_meV_per_atom": 0, "magnetic_order": "none"}, "notes_on_the_results": {"notes": ["The bands are r²SCAN's, corrected by a fit to HSE06's own levels at 51 k-points. Near the edges the fit misses a point that is left out of it by about 4 meV, on average.", "The bands have a gap of 4.88 eV, against a gap of 3.85 eV in r²SCAN with spin–orbit coupling.", "Within 0.3 eV of their top, the valence bands have maxima at the zone-boundary point k = (0.5, 0, 0) (one valley). Here k is in the reciprocal axes of the conventional cell. Valleys with a barrier of under 15 meV between them count as one.", "The highest power factor is sought among the dopings of 10¹⁷ to 10²¹ per cm³ that give the coefficient the carriers' own sign, and leave the Fermi level within 0.5 eV of the gap. At 600 and 900 K it is still rising at one of those limits."]}, "run_times": {"this_property": ["r²SCAN+SOC single point with band energies, 6 runs (10 atoms, 60 k-points): from 6 s (bands at 11 k-points) to 25 s (bands at 159 k-points) on 16 vCPUs (AMD EPYC), summing to 90 s.", "Gaussian-process model of a hybrid's correction to the bands, 3 runs: 2 s each on 4 vCPUs (Intel Xeon), summing to 6 s.", "HSE06+SOC single point with band energies, 2 runs (10 atoms, 24 k-points, light settings): 52 s (bands at 22 k-points) and 59 s (bands at 18 k-points) on 16 vCPUs (AMD EPYC).", "BoltzTraP2, band interpolation and Boltzmann transport (10 atoms, 8 bands, 456 irreducible k-points): 6 s on 4 vCPUs (Intel Xeon).", "BoltzTraP2, band interpolation and search for valleys (10 atoms, 8 bands, 456 irreducible k-points): 3 s on 4 vCPUs (Intel Xeon).", "Together these used 55 vCPU-minutes."]}}